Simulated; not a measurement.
{"formula": "BiInS3", "space_group": "Ama2", "property": "refractive index and optical absorption", "method": {"name": "r²SCAN+rVV10 by independent particles, moved to HSE06's gap, without excitons, local fields, phonons or spin–orbit coupling", "program": "dft", "known_error": "In our tests on 54 crystals with direct gaps over 1.2 eV, it missed the refractive index measured below the gap by 3% on average, while Abbe numbers were about a quarter too high, and absorption near the edge was often only half the measured."}, "notes": ["Local fields would lower the index and the absorption most for light polarised perpendicular to its layers. In our tests on four layered semiconductors, that index less the one within the layers was 0.2 to 0.6 too high, so a large birefringence may be half the real one, and a small one many times too small or of the wrong sign. If p, d or f levels of Bi form a band edge, spin–orbit coupling mixes them, which can brighten a weak or forbidden transition, though not one that parity forbids, and can shrink the spread between polarisations.", "The onsets share the error of HSE06's gap. In our tests on 150 semiconductors to which it gave 1 to 4 eV, HSE06 missed the measured gap by 0.3 eV on average, and was up to about 1 eV too narrow in ionic ones."], "caution": "Some of these results are doubtful; see the notes after them.", "values": {"refractive_index_at_long_wavelengths": 2.94, "electronic_permittivity": 8.65, "refractive_index_at_589_nm": 3.32, "refractive_index_at_589_nm_by_polarisation": {"along a": 3.35, "along b": 3.39, "along c": 3.22}, "birefringence_at_long_wavelengths": 0.102, "birefringence_at_589_nm": 0.17, "abbe_number": null, "onset_of_direct_absorption_at_1_per_μm_eV": 2.41, "onset_above_band_gap_eV": 0.53, "onset_of_direct_absorption_at_10_per_μm_eV": 2.9, "direct_absorption_at_589_nm_per_μm": 0, "efficiency_of_an_ideal_solar_cell_0.5_μm_thick_by_direct_absorption_percent": 11.9}, "structure": {"cell": {"a": 3.812, "b": 19.267, "c": 6.848}, "sites": [["Bi", "4b", 0.25, 0.1553, 0], ["In", "4b", 0.25, 0.3554, 0.0147], ["S", "4b", 0.25, 0.0829, 0.3372], ["S", "4b", 0.25, 0.2345, 0.6322], ["S", "4b", 0.25, 0.4224, 0.3378]], "relaxed_in": "r²SCAN+rVV10", "starting_structure": "a calculated one from the Alexandria database"}, "ground_state": {"method": "r²SCAN+rVV10", "program": "dft", "energy_above_hull_meV_per_atom": 69, "magnetic_order": "none"}, "notes_on_the_results": {"notes": ["Every transition is moved up by 0.40 eV, which makes the least direct gap 2.11 eV, as in HSE06. The band gap in HSE06 is 1.88 eV, and without phonons nothing is absorbed between the two.", "The transition across r²SCAN+rVV10's least direct gap, at Γ, is weak: its Kane energy 2|p|²/m is 0.13 eV, as a mean over polarisations (0.00 along a, 0.40 along b and 0.00 along c). The first transition at that point whose mean Kane energy is 1 eV or more lies 0.79 eV higher.", "Some polarisation reaches 1 per μm at 2.32 eV, and at 2.71 eV all of them do, a spread of 0.39 eV. By axis, it is first reached at 2.71 eV along a, 2.32 eV along b and 2.53 eV along c.", "Up to 9 eV, the mean ε₂, smoothed, has peaks of 16 at 4.2 eV and 7.5 at 6.5 eV.", "The mean index rises by 0.4248 from 656 to 486 nm, for an Abbe number of 5.5, which doesn't count, since the crystal absorbs at or near those wavelengths.", "Sunlight (AM1.5G) offers 17.6 mA/cm² above the band gap of 1.88 eV, of which a film 500 nm thick on a mirror, with no reflection at its front, absorbs 8.3 by direct transitions. With only the radiative loss of a perfect absorber with that gap, a film's efficiency would be 11.9%.", "Spin–orbit coupling, which is left out, narrows the least direct gap by 0.09 eV, and may move the onsets by as much. The absorption at 589 nm could then be much stronger.", "The remaining notes are on the crystal's structure and ground state.", "The crystal lies 69 meV per atom above another structure of this formula, one built by analogy with a form of InSbS₃, in space group Pnma.", "Spin–orbit coupling narrows the gap in r²SCAN+rVV10 little, if at all. In our tests on such compounds of Pb, Bi or Po, that gap was typically 20 to 30% narrower than HSE06's, which may itself be too wide."]}, "run_times": {"this_property": ["HSE06 single point with band energies (10 atoms, 60 k-points, bands at 3 k-points): 31 s on 16 vCPUs (AMD EPYC).", "r²SCAN+rVV10 single point with independent-particle optics, 2 runs (10 atoms, 60 k-points): 30 s (1 k-point for the optics, 18 empty bands) and 2.3 min (47 empty bands) on 4 vCPUs (AMD EPYC).", "Together these used 19 vCPU-minutes."]}}